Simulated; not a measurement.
{"formula": "Be", "space_group": "P6_3/mmc", "property": "relaxed structure and ground state", "method": {"name": "r²SCAN+rVV10", "program": "dft", "in_general": "The crystal is relaxed with density functional theory in a plane-wave PAW code, using r²SCAN+rVV10, with spin. That is r²SCAN, a meta-GGA functional, with the nonlocal rVV10 term for dispersion forces. DFT starts from a learned potential's guess (PET-MAD or PET-OMat) where that lies near the starting structure, and from the starting structure too where the guess goes far. A few collinear magnetic orders are tried wherever a moment survives, and the relaxation keeps the starting symmetry unless such an order lowers it. All this is at 0 K, for perfectly ordered crystals, without zero-point energy, spin–orbit coupling or a Hubbard U."}, "values": {"volume_Å3_per_atom": 7.9, "density_g_per_cm3": 1.9, "formation_energy_eV_per_atom": -0.001, "cohesive_energy_eV_per_atom": 3.89, "band_gap_eV": 0.0, "magnetic_order": "none"}, "structure": {"cell": {"a": 2.26, "c": 3.57}, "sites": [["Be", "2c", "1/3", "2/3", 0.25]], "relaxed_in": "r²SCAN+rVV10", "starting_structure": "a measured one from the Crystallography Open Database", "before_relaxation": {"space_group": "P6_3/mmc", "cell": {"a": 2.285, "c": 3.584}, "sites": [["Be", "2c", "1/3", "2/3", 0.25]]}}, "measured": ["Measured at an unlisted temperature: a = 2.285 Å and c = 3.584 Å (Acta Crystallographica, Section B 40, 169, 1984; COD 9017314). The relaxed volume is 2.6% smaller."], "notes_on_the_results": {"notes": ["Relaxed Be: space group P6_3/mmc, 2 atoms in the primitive cell, 7.90 Å³ per atom, 1.90 g/cm³", "Neighbours: Be has 12 Be (6 at 2.21 and 6 at 2.26 Å) [anticuboctahedron].", "Formation energy: −0.001 eV per atom, from hcp Be (space group P6_3/mmc).", "Magnetism: no moments survive from a start with parallel spins.", "Band gap (r²SCAN+rVV10): none, so it is a metal. The density of states at the Fermi level, averaged over about 0.1 eV, is 0.06 per eV per atom."]}, "run_times": {"this_calculation": ["r²SCAN+rVV10 single point (2 atoms, 700 k-points, spin-polarised): 4 s on 4 vCPUs (Intel Xeon).", "r²SCAN+rVV10 relaxation, 2 runs (2 atoms): 9 s (6,776 k-points, 5 steps) and 13 s (15,979 k-points, 4 steps) on 4 vCPUs (Intel Xeon).", "r²SCAN+rVV10 single point with band energies (2 atoms, 3,179 k-points, bands at 870 k-points): 4 s on 4 vCPUs (Intel Xeon).", "Together these used 2.0 vCPU-minutes."]}}